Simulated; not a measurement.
{"material": "amorphous SiO₂/largely crystalline HfO₂ with an oxide layer of 75% Gd and 25% Ge", "family": "dipole layers between amorphous silica and largely crystalline hafnia", "design": {"dopant": "Ge", "codopant": "Gd", "share": 75}, "added_cations_1e14_per_cm2": {"Gd": 5.44, "Ge": 1.81}, "method": "Learned potentials made this structure. NEP89 quenched the two films, and PET-MAD relaxed them, and then, with every mass set to 25 u, melted the middle of the stack at 5000 K, held it at 3200 K for 4.5 ps, cooled it to 1400 K in 9 ps and then to 100 K, and relaxed it. r²SCAN in VASP at 420 eV (PAW, Γ point, dipole correction) then relaxed it for up to 12 steps, towards 0.12 eV/Å. Atoms tagged 0 stayed where the potentials put them, and those tagged 2 moved as one body. A threshold shift is the vacuum step of a blank, which is the same stack with a layer of HfO₂, less this stack's. The learned potential is poor for open 4f shells, so it melted Y in place of Gd, and only the DFT relaxation tells the two apart. There Gd is trivalent, with its 4f electrons held in the core, so their levels are left out of the gap. Our DFT code has no PAW file of Eu, Gd or Yb with 4f in the core, so VASP calculated these cells. The undoped ones are our DFT code's.", "check_against_measurements": "This method missed its check: for six elements, differences between mean shifts were 0.32 V off, where 0.25 was allowed and predicting no change gives 0.44. That supports a large change's direction, and not its size. The other quantities are unchecked. Measured with Gd alone, in other stacks: about −0.35 V from a cap of unknown dose, though +0.11 V without the gate's silicon overlayer (Caraveo-Frescas et al., Applied Physics Letters, 2012). No measured shift was compared for Ge.", "limits": "There is no silicon channel, gate metal or fixed charge, and the layer was put at the interface by hand. The potentials have no explicit long-range electrostatics. PET-MAD's energies favour large dipoles more than r²SCAN's do, so it probably exaggerates differences between layers. The slab's free faces can set its gap. The melt's height is fixed by an assumed volume for each oxide, which the added thickness mostly repeats.", "note": "This is one small glass. Its step scatters from glass to glass by 0.6 to 1.2 V, depending on the layer, so only the mean of many is a prediction. A state's shares are of its weight inside VASP's PAW spheres, and another division would give other shares.", "zero_of_the_shifts": "The blank only adds HfO₂ to HfO₂, which should shift nothing, yet its vacuum step lies 0.26 ± 0.05 V from that of the stack with no layer, for an unknown cause. So the zero of these shifts is unsure by about that much, and those from the blank were mostly more negative than the measured ones.", "threshold_shift_of_all_cells_V": {"mean": -0.382, "standard_error": 0.074, "cells": 127, "mean_from_the_stack_with_no_layer": -0.122}, "r2SCAN": {"vacuum_step_hafnia_less_silica_eV": 0.442, "slab_gap_eV": 3.505, "highest_filled_state_shares": {"O": 0.89, "Si": 0.0, "Hf": 0.03, "Ge": 0.0, "Gd": 0.07}, "lowest_empty_state_shares": {"O": 0.52, "Si": 0.3, "Hf": 0.02, "Ge": 0.02, "Gd": 0.14}, "threshold_shift_V": -2.034, "largest_force_left_eV_per_angstrom": 0.091, "dopants": {"Gd": {"effective_coordination_number": 4.87, "oxygen_bond_angstrom": 2.263, "share_of_its_oxygens_on_Si": 0.23, "share_of_its_oxygens_on_Hf": 0.69}, "Ge": {"effective_coordination_number": 4.84, "oxygen_bond_angstrom": 1.845, "share_of_its_oxygens_on_Si": 0.11, "share_of_its_oxygens_on_Hf": 0.67}}, "Si_O_Si_bridges": 44, "oxygens_on_one_Si": 8, "O_O_bonds": 0}, "structure_from_the_learned_potentials": {"cell_angstrom": [10.5, 10.5, 29.0], "elements": "O O O Si O O Si O O Si Si Si O O Si Si O Si O Si O Si Si Si O O Si O Si O O O Si Si O O Si O O Si O O Si O O O O O O O O O O Si O Si Si O O Si O O O O O O O O Si O O O O O O O Hf Hf Hf Hf Hf Hf O Hf O Hf O O O O Hf O Hf O O O Hf O O Hf O O O O O O Hf Hf O O O O Hf Hf O O O O O O O O O O Hf O O O O O Hf Hf Hf Hf O Hf O Hf O O O O O Hf O O Ge O O O Gd Gd O Gd O O O O O Ge Gd O Gd O Gd", "tags": "100100001000001110111101111100100010100001000010111100110001100001110101211222212111111212221122221122111111212121212111212221212211222212121221111111111111111111111", "positions_angstrom": [[1.698, 10.388, 13.083], [1.394, 6.51, 7.312], [8.62, 4.161, 5.055], [9.81, 7.536, 10.898], [8.257, 10.079, 8.594], [5.277, 7.773, 5.526], [3.845, 8.242, 6.094], [9.301, 0.424, 6.493], [4.852, 8.316, 10.04], [4.896, 7.31, 8.805], [1.675, 0.043, 8.68], [8.517, 4.153, 8.182], [9.757, 8.275, 7.226], [2.667, 0.768, 7.643], [8.061, 10.128, 10.207], [7.217, 2.326, 10.904], [5.891, 2.078, 11.832], [6.628, 7.547, 6.38], [4.462, 5.902, 9.496], [2.661, 0.163, 11.818], [4.119, 2.014, 9.821], [6.388, 8.206, 14.036], [4.367, 3.67, 6.097], [5.398, 9.045, 11.345], [0.052, 1.804, 14.04], [8.786, 6.361, 11.512], [7.763, 5.222, 10.997], [0.565, 7.67, 11.858], [2.022, 5.938, 5.929], [6.277, 7.185, 7.947], [8.975, 8.954, 10.842], [3.202, 4.806, 5.963], [3.911, 0.792, 6.633], [8.727, 9.536, 7.144], [6.555, 2.647, 9.435], [3.847, 7.892, 7.698], [1.028, 0.607, 14.517], [3.892, 2.138, 5.674], [4.679, 3.568, 7.687], [0.535, 7.675, 8.033], [0.061, 2.708, 6.223], [8.034, 3.645, 11.593], [7.195, 4.681, 5.725], [7.486, 8.92, 6.312], [1.434, 8.998, 8.276], [0.747, 5.16, 5.212], [2.347, 1.043, 15.388], [3.81, 9.864, 5.852], [10.382, 7.133, 9.426], [8.334, 1.151, 10.814], [6.517, 10.016, 10.696], [3.296, 1.649, 12.231], [7.202, 4.192, 7.263], [10.064, 4.243, 5.874], [6.233, 5.564, 11.335], [4.592, 5.564, 11.101], [5.148, 2.332, 8.615], [7.341, 6.294, 5.664], [0.371, 0.977, 8.479], [4.371, 2.489, 11.351], [2.097, 0.058, 10.3], [2.702, 7.331, 5.34], [9.688, 4.899, 7.326], [8.979, 2.593, 8.299], [5.714, 4.137, 5.247], [3.652, 6.467, 12.023], [4.113, 4.05, 11.424], [8.178, 5.012, 9.472], [9.943, 1.676, 7.348], [6.134, 8.098, 12.422], [5.21, 1.019, 7.628], [4.094, 9.802, 12.032], [9.986, 0.875, 23.945], [6.476, 1.948, 19.762], [5.32, 2.434, 14.821], [1.237, 3.268, 21.929], [2.99, 4.685, 22.411], [1.237, 2.022, 23.517], [8.243, 7.267, 23.52], [8.256, 3.027, 19.867], [6.489, 4.686, 22.41], [3.026, 0.627, 17.562], [2.912, 7.09, 20.036], [8.437, 8.645, 19.613], [0.094, 10.044, 15.381], [9.83, 5.823, 18.722], [3.125, 1.833, 19.598], [8.248, 8.516, 21.938], [1.234, 4.524, 18.366], [1.239, 5.796, 22.13], [9.99, 9.931, 22.423], [1.241, 8.517, 21.937], [1.384, 2.969, 19.609], [9.98, 7.292, 20.094], [9.993, 8.564, 23.9], [2.988, 8.565, 23.893], [8.238, 2.02, 23.515], [2.987, 3.318, 23.886], [6.451, 4.581, 20.25], [4.732, 3.034, 19.703], [9.988, 3.316, 23.891], [4.738, 0.547, 22.127], [7.863, 6.69, 18.975], [6.422, 9.32, 20.185], [8.199, 0.118, 19.057], [9.809, 4.52, 20.274], [2.88, 5.799, 18.537], [4.834, 8.131, 16.71], [4.74, 5.8, 22.122], [10.007, 2.08, 19.692], [6.486, 3.317, 23.881], [1.076, 6.932, 18.326], [2.987, 9.934, 22.42], [1.778, 6.498, 12.89], [2.993, 6.123, 23.939], [4.476, 9.69, 18.418], [8.241, 0.543, 22.131], [9.577, 6.288, 16.593], [6.665, 9.034, 17.212], [10.213, 9.759, 20.248], [2.988, 0.877, 23.942], [9.44, 8.865, 17.637], [1.236, 0.545, 22.132], [4.736, 3.273, 21.927], [6.488, 9.934, 22.419], [2.918, 9.594, 20.411], [6.49, 6.123, 23.938], [3.185, 7.029, 16.967], [8.244, 3.268, 21.929], [8.241, 5.796, 22.127], [6.34, 0.284, 18.355], [4.539, 8.412, 19.945], [4.737, 2.023, 23.511], [4.742, 7.269, 23.517], [9.989, 6.121, 23.943], [9.99, 4.683, 22.415], [7.475, 1.173, 16.766], [1.24, 7.268, 23.522], [3.096, 4.37, 20.188], [6.491, 8.565, 23.891], [1.633, 9.603, 18.048], [4.74, 8.522, 21.935], [6.486, 0.876, 23.94], [1.265, 8.414, 19.826], [6.592, 5.792, 16.673], [1.624, 7.284, 14.577], [8.079, 6.022, 15.73], [4.875, 1.711, 17.691], [3.988, 9.83, 16.065], [0.769, 4.847, 12.974], [4.483, 0.643, 14.396], [8.221, 9.78, 15.882], [7.988, 4.166, 18.218], [6.333, 3.129, 16.453], [1.379, 1.795, 17.874], [6.53, 9.804, 14.335], [8.207, 4.518, 14.83], [5.014, 4.363, 18.137], [5.18, 7.547, 14.836], [6.496, 5.547, 18.593], [9.697, 3.634, 13.495], [7.806, 7.535, 14.666], [0.902, 8.027, 16.418], [5.174, 6.893, 18.69], [10.229, 0.408, 18.261]]}, "structure_after_r2SCAN": {"cell_angstrom": [10.5, 10.5, 29.0], "elements": "O O O Si O O Si O O Si Si Si O O Si Si O Si O Si O Si Si Si O O Si O Si O O O Si Si O O Si O O Si O O Si O O O O O O O O O O Si O Si Si O O Si O O O O O O O O Si O O O O O O O Hf Hf Hf Hf Hf Hf O Hf O Hf O O O O Hf O Hf O O O Hf O O Hf O O O O O O Hf Hf O O O O Hf Hf O O O O O O O O O O Hf O O O O O Hf Hf Hf Hf O Hf O Hf O O O O O Hf O O Ge O O O Gd Gd O Gd O O O O O Ge Gd O Gd O Gd", "tags": "100100001000001110111101111100100010100001000010111100110001100001110101211222212111111212221122221122111111212121212111212221212211222212121221111111111111111111111", "positions_angstrom": [[1.722, 10.456, 13.017], [1.394, 6.51, 7.312], [8.62, 4.161, 5.055], [9.83, 7.55, 10.893], [8.257, 10.079, 8.594], [5.277, 7.773, 5.526], [3.845, 8.242, 6.094], [9.301, 0.424, 6.493], [4.853, 8.343, 10.0], [4.896, 7.31, 8.805], [1.675, 0.043, 8.68], [8.517, 4.153, 8.182], [9.757, 8.275, 7.226], [2.667, 0.768, 7.643], [8.062, 10.138, 10.201], [7.239, 2.327, 10.89], [5.903, 2.08, 11.801], [6.628, 7.547, 6.38], [4.489, 5.896, 9.478], [2.712, 0.202, 11.787], [4.109, 2.065, 9.811], [6.608, 8.389, 13.886], [4.367, 3.67, 6.097], [5.426, 9.09, 11.284], [0.217, 1.977, 13.929], [8.862, 6.333, 11.51], [7.802, 5.231, 10.988], [0.611, 7.755, 11.795], [2.022, 5.938, 5.929], [6.277, 7.185, 7.947], [8.939, 8.933, 10.824], [3.202, 4.806, 5.963], [3.911, 0.792, 6.633], [8.727, 9.536, 7.144], [6.566, 2.642, 9.418], [3.847, 7.892, 7.698], [1.23, 0.818, 14.425], [3.892, 2.138, 5.674], [4.679, 3.568, 7.687], [0.535, 7.675, 8.033], [0.061, 2.708, 6.223], [8.052, 3.653, 11.548], [7.195, 4.681, 5.725], [7.486, 8.92, 6.312], [1.434, 8.998, 8.276], [0.747, 5.16, 5.212], [2.585, 1.288, 15.189], [3.81, 9.864, 5.852], [10.377, 7.122, 9.412], [8.359, 1.152, 10.806], [6.492, 10.091, 10.589], [3.328, 1.697, 12.2], [7.202, 4.192, 7.263], [10.064, 4.243, 5.874], [6.285, 5.604, 11.304], [4.654, 5.601, 11.09], [5.148, 2.332, 8.615], [7.341, 6.294, 5.664], [0.371, 0.977, 8.479], [4.392, 2.543, 11.336], [2.133, 0.083, 10.27], [2.702, 7.331, 5.34], [9.688, 4.899, 7.326], [8.979, 2.593, 8.299], [5.714, 4.137, 5.247], [3.762, 6.576, 11.968], [4.16, 4.102, 11.427], [8.192, 5.03, 9.453], [9.943, 1.676, 7.348], [6.263, 8.166, 12.293], [5.21, 1.019, 7.628], [4.142, 9.853, 11.97], [10.254, 1.188, 23.747], [6.75, 2.293, 19.495], [5.536, 2.719, 14.609], [1.505, 3.582, 21.731], [3.257, 4.999, 22.212], [1.505, 2.336, 23.318], [8.51, 7.581, 23.322], [8.536, 3.358, 19.679], [6.757, 5.0, 22.211], [3.307, 0.885, 17.411], [3.181, 7.409, 19.852], [8.702, 8.952, 19.452], [0.334, 10.311, 15.366], [10.063, 6.145, 18.576], [3.427, 2.142, 19.427], [8.516, 8.83, 21.739], [1.498, 4.799, 18.201], [1.506, 6.109, 21.931], [10.257, 10.245, 22.225], [1.508, 8.831, 21.738], [1.666, 3.252, 19.423], [10.232, 7.608, 19.935], [10.26, 8.877, 23.701], [3.256, 8.879, 23.695], [8.506, 2.334, 23.317], [3.254, 3.632, 23.687], [6.718, 4.895, 20.071], [4.997, 3.355, 19.563], [10.255, 3.63, 23.692], [5.005, 0.861, 21.928], [8.119, 7.015, 18.817], [6.678, 9.636, 19.99], [8.446, 0.405, 18.839], [10.044, 4.843, 20.095], [3.114, 6.079, 18.395], [5.078, 8.38, 16.594], [5.008, 6.113, 21.924], [10.269, 2.418, 19.45], [6.754, 3.63, 23.682], [1.328, 7.194, 18.209], [3.254, 10.247, 22.221], [1.898, 6.622, 12.786], [3.261, 6.436, 23.74], [4.746, 9.979, 18.242], [8.508, 0.857, 21.932], [9.83, 6.538, 16.429], [6.89, 9.332, 17.004], [10.476, 10.073, 20.053], [3.256, 1.191, 23.743], [9.676, 9.092, 17.504], [1.504, 0.859, 21.934], [5.003, 3.587, 21.728], [6.756, 10.248, 22.22], [3.186, 9.903, 20.221], [6.758, 6.437, 23.739], [3.43, 7.278, 16.814], [8.512, 3.582, 21.73], [8.508, 6.11, 21.928], [6.598, 0.579, 18.166], [4.794, 8.721, 19.779], [5.004, 2.337, 23.312], [5.009, 7.583, 23.318], [10.257, 6.435, 23.744], [10.258, 4.997, 22.216], [7.705, 1.445, 16.54], [1.508, 7.582, 23.323], [3.354, 4.674, 20.014], [6.759, 8.879, 23.692], [1.913, 9.876, 17.9], [5.007, 8.835, 21.736], [6.754, 1.19, 23.741], [1.522, 8.713, 19.667], [6.813, 6.155, 16.531], [1.818, 7.421, 14.438], [8.315, 6.284, 15.602], [5.12, 1.95, 17.439], [4.183, 10.04, 15.911], [0.938, 4.96, 12.842], [4.75, 0.866, 14.25], [8.463, 10.039, 15.687], [8.256, 4.519, 18.041], [6.54, 3.432, 16.278], [1.704, 2.091, 17.699], [6.78, 10.002, 14.064], [8.36, 4.744, 14.742], [5.248, 4.656, 17.984], [5.405, 7.794, 14.727], [6.76, 5.857, 18.426], [9.817, 3.796, 13.4], [8.042, 7.732, 14.468], [1.182, 8.271, 16.297], [5.441, 7.203, 18.536], [10.487, 0.7, 18.018]]}, "run_times": ["melt and quench of 2 cells with the learned potential PET-MAD, 64 runs (165 atoms): 3,140 to 6,475 s each on 4 vCPUs (AMD EPYC, Intel Xeon).", "r²SCAN relaxation in VASP, 128 runs (165 atoms): 1,196 to 7,557 s each on 16 vCPUs (AMD EPYC, Intel Xeon).", "HSE06 single point in VASP, 4 runs (165 atoms): 1,632 to 2,377 s each on 16 vCPUs (AMD EPYC)."]}